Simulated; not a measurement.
{"material": "amorphous SiO₂/largely crystalline HfO₂ with an oxide layer of 50% Ca and 50% Pr", "family": "dipole layers between amorphous silica and largely crystalline hafnia", "design": {"dopant": "Pr", "codopant": "Ca", "share": 50}, "added_cations_1e14_per_cm2": {"Ca": 3.63, "Pr": 3.63}, "method": "Learned potentials made this structure. NEP89 quenched the two films, and PET-MAD relaxed them, and then, with every mass set to 25 u, melted the middle of the stack at 5000 K, held it at 3200 K for 4.5 ps, cooled it to 1400 K in 9 ps and then to 100 K, and relaxed it. r²SCAN in our DFT code at 500 eV (PAW, Γ point, dipole correction) then relaxed it for up to 12 steps, towards 0.12 eV/Å. Atoms tagged 0 stayed where the potentials put them, and those tagged 2 moved as one body. The undoped stacks' and crystalline oxides' values were calculated beforehand in our DFT code, with the same PAW files. A threshold shift is the vacuum step of a blank, which is the same stack with a layer of HfO₂, less this stack's. The learned potential is poor for open 4f shells, so it melted La in place of Pr, and only the DFT relaxation tells the two apart. There Pr is trivalent, with its 4f electrons held in the core, so their levels are left out of the gap.", "check_against_measurements": "This method missed its check: for six elements, differences between mean shifts were 0.32 V off, where 0.25 was allowed and predicting no change gives 0.44. That supports a large change's direction, and not its size. The other quantities are unchecked. No measured shift was compared for Ca. No measured shift was compared for Pr.", "limits": "There is no silicon channel, gate metal or fixed charge, and the layer was put at the interface by hand. The potentials have no explicit long-range electrostatics. PET-MAD's energies favour large dipoles more than r²SCAN's do, so it probably exaggerates differences between layers. The slab's free faces can set its gap. The melt's height is fixed by an assumed volume for each oxide, which the added thickness mostly repeats.", "note": "This is one small glass. Its step scatters from glass to glass by 0.6 to 1.2 V, depending on the layer, so only the mean of many is a prediction. A state's shares are as our DFT code divides it among the atoms, and another division would give other shares.", "caution": "Some of these results are doubtful; see the notes after them.", "zero_of_the_shifts": "The blank only adds HfO₂ to HfO₂, which should shift nothing, yet its vacuum step lies 0.26 ± 0.05 V from that of the stack with no layer, for an unknown cause. So the zero of these shifts is unsure by about that much, and those from the blank were mostly more negative than the measured ones.", "threshold_shift_of_all_cells_V": {"mean": -0.807, "standard_error": 0.086, "cells": 125, "mean_from_the_stack_with_no_layer": -0.549}, "r2SCAN": {"vacuum_step_hafnia_less_silica_eV": -0.275, "slab_gap_eV": 3.367, "highest_filled_state_shares": {"Si": 0.03, "O": 0.93, "Hf": 0.0, "Pr": 0.0, "Ca": 0.04}, "lowest_empty_state_shares": {"Si": 0.35, "O": 0.63, "Hf": 0.0, "Pr": 0.0, "Ca": 0.02}, "threshold_shift_V": -1.253, "largest_force_left_eV_per_angstrom": 0.098, "dopants": {"Ca": {"effective_coordination_number": 4.26, "oxygen_bond_angstrom": 2.323, "share_of_its_oxygens_on_Si": 0.63, "share_of_its_oxygens_on_Hf": 0.53}, "Pr": {"effective_coordination_number": 5.69, "oxygen_bond_angstrom": 2.437, "share_of_its_oxygens_on_Si": 0.38, "share_of_its_oxygens_on_Hf": 0.62}}, "Si_O_Si_bridges": 42, "oxygens_on_one_Si": 12, "O_O_bonds": 0}, "structure_from_the_learned_potentials": {"cell_angstrom": [10.5, 10.5, 29.0], "elements": "Si O O O O O O O O O Si O Si O O Si Si Si O O O O Si O O O O O Si O O Si O O O Si Si O O O O O O O O Si O Si O O Si Si Si O Si Si Si Si O O Si O O Si O O O Si O O Si O O O Hf Hf Hf O O Hf Hf O O O O Hf O O O Hf O O Hf O O O Hf O O Hf Hf Hf O Hf O O O O Hf O Hf O O O Hf Hf O O O O Hf O Hf O Hf O O O O Hf O O O O O O O Hf O O O O Hf Hf O O O Pr O O O O O Pr Ca O Ca O Pr Ca Ca Pr", "tags": "101111111000101100001001001001001111110001001000101111111000110011000111211211111111222211121212121221211221222221112122212122121222112111211222111111111111111111", "positions_angstrom": [[8.228, 3.442, 13.061], [1.604, 3.578, 8.546], [9.093, 1.643, 9.528], [9.717, 4.281, 9.278], [8.939, 4.748, 13.648], [8.345, 9.673, 9.729], [4.417, 7.753, 12.792], [6.775, 3.078, 13.692], [4.905, 1.302, 10.391], [5.848, 6.997, 8.909], [1.526, 3.075, 7.013], [8.261, 9.441, 5.282], [9.347, 3.062, 10.333], [1.726, 1.472, 6.948], [9.635, 8.519, 11.591], [2.908, 7.587, 13.437], [8.939, 3.014, 5.928], [4.393, 4.19, 6.955], [9.164, 0.213, 7.405], [5.529, 4.785, 5.896], [2.644, 0.216, 10.09], [5.599, 0.946, 6.11], [9.341, 0.075, 5.787], [2.034, 8.948, 13.385], [7.541, 5.536, 7.466], [2.897, 3.779, 6.349], [8.433, 9.684, 14.048], [0.413, 10.182, 5.525], [8.28, 0.438, 8.725], [2.033, 6.623, 12.383], [4.138, 5.215, 8.188], [7.196, 8.347, 5.914], [1.293, 5.328, 10.418], [6.918, 8.075, 11.527], [4.738, 9.172, 10.56], [0.242, 1.99, 12.701], [2.146, 6.625, 10.808], [9.268, 2.173, 13.453], [1.435, 9.415, 7.765], [3.192, 10.084, 5.877], [8.231, 4.339, 5.224], [0.163, 2.785, 11.249], [5.116, 2.912, 7.651], [6.744, 0.899, 8.44], [8.379, 7.038, 9.671], [7.1, 5.345, 5.906], [7.702, 2.66, 6.952], [7.386, 6.855, 8.41], [3.3, 7.6, 7.977], [7.171, 6.848, 5.226], [0.706, 4.911, 8.99], [4.3, 6.64, 8.858], [6.81, 9.796, 14.269], [8.165, 3.428, 11.389], [4.22, 0.034, 9.72], [8.308, 8.32, 10.715], [5.443, 8.696, 11.922], [1.708, 10.411, 6.509], [7.702, 8.119, 7.443], [9.097, 1.572, 5.136], [5.759, 2.201, 14.664], [3.685, 6.504, 10.342], [4.488, 10.1, 8.106], [6.295, 1.896, 7.249], [1.534, 7.931, 9.951], [6.45, 8.712, 15.388], [5.653, 8.899, 5.932], [4.717, 10.113, 6.497], [10.487, 3.394, 6.439], [4.333, 1.885, 14.002], [1.736, 7.818, 8.313], [0.916, 6.338, 8.053], [4.826, 6.034, 23.864], [1.286, 5.992, 20.191], [5.108, 6.039, 18.515], [6.265, 9.537, 22.337], [0.295, 2.55, 18.321], [3.819, 1.277, 17.78], [3.976, 2.537, 19.942], [7.615, 0.659, 19.694], [2.614, 7.803, 19.666], [2.68, 6.739, 14.783], [6.549, 7.54, 18.042], [6.447, 6.078, 20.237], [2.384, 6.036, 23.812], [1.014, 2.536, 22.332], [10.077, 9.536, 23.863], [5.15, 0.787, 22.046], [3.708, 9.536, 19.505], [5.308, 2.632, 18.146], [6.422, 9.551, 20.208], [10.399, 7.786, 22.049], [10.45, 9.22, 13.445], [5.151, 7.785, 22.05], [0.434, 10.408, 15.028], [10.4, 4.287, 22.048], [10.458, 9.681, 18.661], [2.384, 2.536, 23.805], [9.298, 1.12, 18.597], [8.931, 4.284, 23.441], [6.268, 2.536, 22.342], [7.757, 4.47, 19.728], [10.077, 6.035, 23.863], [7.554, 7.858, 19.742], [1.326, 0.667, 18.172], [5.15, 4.285, 22.049], [2.426, 0.784, 21.85], [10.146, 5.961, 16.559], [1.016, 6.037, 22.337], [2.384, 9.54, 23.81], [3.678, 4.283, 23.438], [7.635, 2.538, 23.819], [7.678, 4.281, 21.857], [0.398, 0.446, 12.265], [2.779, 4.249, 19.752], [0.089, 5.826, 18.468], [7.678, 0.791, 21.857], [1.361, 2.513, 20.144], [7.677, 7.786, 21.856], [4.825, 9.535, 23.861], [3.678, 0.784, 23.435], [6.826, 2.58, 20.086], [6.265, 6.034, 22.339], [6.57, 4.466, 18.184], [3.679, 7.784, 23.439], [7.635, 9.539, 23.81], [6.533, 0.885, 18.06], [2.428, 4.287, 21.851], [8.896, 6.353, 19.438], [8.93, 7.785, 23.44], [10.079, 2.534, 23.861], [10.399, 0.785, 22.046], [3.816, 6.059, 20.065], [4.066, 4.348, 18.12], [4.826, 2.533, 23.864], [0.204, 2.46, 16.356], [10.318, 7.508, 14.436], [2.824, 0.822, 19.635], [7.635, 6.037, 23.812], [1.279, 9.525, 20.257], [9.463, 3.958, 18.877], [2.428, 7.785, 21.855], [1.015, 9.536, 22.336], [8.931, 0.785, 23.44], [8.893, 9.397, 19.837], [6.642, 0.8, 14.948], [5.871, 9.887, 12.946], [9.042, 0.846, 15.904], [3.735, 7.413, 17.914], [3.22, 9.761, 15.979], [1.445, 4.289, 18.179], [1.487, 2.588, 13.508], [0.982, 7.825, 18.313], [4.975, 9.482, 17.31], [8.46, 7.566, 15.878], [5.584, 2.816, 16.139], [3.423, 1.714, 11.914], [9.438, 9.24, 17.013], [2.416, 1.271, 15.603], [0.591, 10.185, 10.196], [1.607, 8.262, 16.048], [0.509, 5.29, 14.521]]}, "structure_after_r2SCAN": {"cell_angstrom": [10.5, 10.5, 29.0], "elements": "Si O O O O O O O O O Si O Si O O Si Si Si O O O O Si O O O O O Si O O Si O O O Si Si O O O O O O O O Si O Si O O Si Si Si O Si Si Si Si O O Si O O Si O O O Si O O Si O O O Hf Hf Hf O O Hf Hf O O O O Hf O O O Hf O O Hf O O O Hf O O Hf Hf Hf O Hf O O O O Hf O Hf O O O Hf Hf O O O O Hf O Hf O Hf O O O O Hf O O O O O O O Hf O O O O Hf Hf O O O Pr O O O O O Pr Ca O Ca O Pr Ca Ca Pr", "tags": "101111111000101100001001001001001111110001001000101111111000110011000111211211111111222211121212121221211221222221112122212122121222112111211222111111111111111111", "positions_angstrom": [[8.437, 3.772, 12.91], [1.604, 3.578, 8.546], [9.079, 1.707, 9.462], [9.732, 4.363, 9.144], [9.197, 5.084, 13.384], [8.386, 9.692, 9.723], [4.495, 7.985, 12.806], [6.986, 3.516, 13.585], [4.949, 1.439, 10.255], [5.848, 6.997, 8.909], [1.526, 3.075, 7.013], [8.261, 9.441, 5.282], [9.377, 3.144, 10.206], [1.726, 1.472, 6.948], [9.705, 8.573, 11.574], [2.959, 7.816, 13.369], [8.939, 3.014, 5.928], [4.393, 4.19, 6.955], [9.164, 0.213, 7.405], [5.529, 4.785, 5.896], [2.693, 0.295, 10.067], [5.599, 0.946, 6.11], [9.341, 0.075, 5.787], [2.065, 9.151, 13.205], [7.541, 5.536, 7.466], [2.897, 3.779, 6.349], [8.552, 10.098, 13.959], [0.413, 10.182, 5.525], [8.28, 0.438, 8.725], [2.122, 6.732, 12.389], [4.138, 5.215, 8.188], [7.196, 8.347, 5.914], [1.318, 5.386, 10.402], [6.986, 8.2, 11.582], [4.845, 9.316, 10.555], [0.364, 2.157, 12.513], [2.172, 6.678, 10.812], [9.465, 2.502, 13.364], [1.435, 9.415, 7.765], [3.192, 10.084, 5.877], [8.231, 4.339, 5.224], [0.232, 2.94, 11.072], [5.116, 2.912, 7.651], [6.744, 0.899, 8.44], [8.364, 7.065, 9.686], [7.1, 5.345, 5.906], [7.702, 2.66, 6.952], [7.386, 6.855, 8.41], [3.326, 7.612, 7.96], [7.171, 6.848, 5.226], [0.744, 4.952, 8.969], [4.307, 6.644, 8.852], [6.939, 10.229, 14.19], [8.242, 3.594, 11.268], [4.259, 0.124, 9.698], [8.362, 8.359, 10.73], [5.542, 8.902, 11.938], [1.708, 10.411, 6.509], [7.702, 8.119, 7.443], [9.097, 1.572, 5.136], [5.971, 2.686, 14.576], [3.708, 6.535, 10.341], [4.488, 10.1, 8.106], [6.295, 1.896, 7.249], [1.574, 7.966, 9.931], [6.568, 9.205, 15.353], [5.653, 8.899, 5.932], [4.717, 10.113, 6.497], [10.487, 3.394, 6.439], [4.525, 2.364, 13.957], [1.766, 7.831, 8.301], [0.954, 6.367, 8.024], [5.128, 6.652, 23.723], [1.581, 6.595, 20.066], [5.378, 6.645, 18.384], [6.567, 10.156, 22.196], [0.545, 3.158, 18.135], [4.072, 1.87, 17.607], [4.248, 3.131, 19.786], [7.887, 1.266, 19.542], [2.888, 8.409, 19.524], [2.716, 7.078, 14.774], [6.843, 8.144, 17.906], [6.705, 6.697, 20.095], [2.686, 6.654, 23.671], [1.316, 3.155, 22.191], [10.379, 10.154, 23.722], [5.452, 1.405, 21.905], [3.976, 10.153, 19.37], [5.574, 3.22, 18.012], [6.704, 10.163, 20.068], [10.701, 8.405, 21.908], [10.503, 9.508, 13.37], [5.453, 8.404, 21.909], [0.619, 10.836, 14.838], [10.702, 4.905, 21.907], [10.722, 10.286, 18.509], [2.686, 3.155, 23.664], [9.553, 1.714, 18.389], [9.232, 4.903, 23.3], [6.57, 3.154, 22.201], [8.018, 5.082, 19.596], [10.379, 6.654, 23.722], [7.829, 8.476, 19.619], [1.577, 1.278, 17.966], [5.452, 4.903, 21.908], [2.728, 1.402, 21.709], [10.159, 6.421, 16.57], [1.317, 6.655, 22.196], [2.686, 10.158, 23.669], [3.98, 4.902, 23.297], [7.937, 3.157, 23.678], [7.98, 4.9, 21.716], [0.281, 0.616, 12.058], [3.046, 4.851, 19.6], [0.329, 6.412, 18.403], [7.98, 1.41, 21.716], [1.629, 3.107, 19.967], [7.979, 8.404, 21.715], [5.127, 10.154, 23.72], [3.98, 1.403, 23.294], [7.099, 3.183, 19.937], [6.566, 6.653, 22.198], [6.85, 5.071, 18.04], [3.981, 8.403, 23.298], [7.937, 10.158, 23.669], [6.78, 1.451, 17.926], [2.73, 4.906, 21.71], [9.154, 6.948, 19.37], [9.231, 8.404, 23.298], [10.38, 3.153, 23.72], [10.701, 1.404, 21.904], [4.091, 6.663, 19.927], [4.339, 4.952, 17.984], [5.128, 3.152, 23.723], [0.422, 3.081, 16.147], [10.372, 7.887, 14.463], [3.075, 1.433, 19.471], [7.937, 6.655, 23.671], [1.554, 10.157, 20.094], [9.753, 4.531, 18.844], [2.729, 8.404, 21.714], [1.317, 10.154, 22.195], [9.232, 1.404, 23.299], [9.175, 10.014, 19.699], [6.822, 1.259, 14.828], [5.984, 10.171, 12.874], [9.262, 1.341, 15.743], [4.014, 8.03, 17.799], [3.419, 10.25, 15.81], [1.703, 4.898, 18.021], [1.727, 2.601, 13.218], [1.229, 8.404, 18.183], [5.192, 10.084, 17.196], [8.541, 8.073, 15.942], [5.882, 3.372, 16.019], [3.639, 1.974, 11.867], [9.656, 9.796, 16.9], [2.576, 1.75, 15.45], [0.66, 10.203, 10.113], [1.794, 8.793, 15.915], [0.561, 5.696, 14.606]]}, "notes_on_the_results": {"known_limit": "Where our DFT code holds a lanthanide's 4f shell in the core, it uses pslibrary's PAW files with an added f projector. That projector was set by agreement with VASP, so a repeat in VASP isn't wholly independent. "}, "run_times": ["melt and quench of 2 cells with the learned potential PET-MAD, 64 runs (162 atoms): 2,072 to 5,404 s each on 4 vCPUs (AMD EPYC, Intel Xeon).", "r²SCAN relaxation in our DFT code, 126 runs (162 atoms): 146 to 1,388 s each on 16 vCPUs (AMD EPYC, Intel Xeon).", "HSE06 single point in our DFT code, 4 runs (162 atoms): 453 to 1,267 s each on 16 vCPUs (AMD EPYC, Intel Xeon)."]}